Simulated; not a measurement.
{"material": "amorphous Si₀.₅Zr₀.₅O₁.₂₂N₀.₅₂ on GaN", "family": "amorphous insulators on GaN and silicon carbide", "design": {"channel": "GaN", "host": "Zr", "guest": "Si", "share": 0.5, "nitrogen": 0.3}, "what": "one periodic stack of amorphous Si₀.₅Zr₀.₅O₁.₂₂N₀.₅₂ and GaN(0001), with two interfaces", "formula": "Ga120Zr21H18N144O57Si21", "method": "Quenched from the melt with the learned potential PET-MAD, and partly relaxed in r²SCAN with the channel's inner planes held. The barriers use this stack's line-up, HSE06 edges for the channel, and dielectric-dependent PBE0 edges for the vibrating glass. The channel is two mirrored halves, whose backs are capped with hydrogen and face each other across a gap.", "check_against_measurements": {"summary": "Barriers for holes were compared with 18 photoemission values from three groups, mostly of simple oxides on GaN. A change of insulator within one group's values was 0.63 eV off, against 1.03 eV for predicting no change, but among the metal oxides alone it was hardly better than predicting no change. Barriers for electrons failed the same check (1.6 eV off, no better than no change), and oxynitrides, the interface's own dipole and the other properties are unchecked.", "properties": {"barrier for holes": {"bar": "missed, with an error in a change of 0.63 eV, where 0.5 was allowed and predicting no change gives 1.03", "least_change_taken_as_resolved": "0.65 eV"}}, "failed": {"barrier for electrons": "an error in a change of 1.63 eV, against a bar of 0.50 and 1.60 for predicting no change"}}, "known_limit": "Against 12 measured cases on GaN and SiC, ten of this method's conduction edges were within about 0.8 eV, as often high as low. MgO's was about 3 eV too low, and that of an oxide of Al and Ti 1.5 eV too high. So a change in the barrier for electrons between insulators was no better than predicting none.", "caveats": ["By our own rule, a cell is partly crystallised if its cations' strongest Bragg peak is over half a perfect crystal's. Glassy ones have 0.15 to 0.4 of it, and some lie between.", "The hybrid's gaps of these glasses can miss those of real films by about 2 eV either way. Silica's is 9.9 eV against a measured 8.9 (Afanas'ev and Stesmans, 2000), and MgO's barriers on GaN are 2.3 eV for holes and 0.1 for electrons, against a measured 1.2 and 2.8 (Supardan and colleagues, 2019)."], "against_photoemission": "This very pair wasn't compared. In the check's SiO₂ on GaN, the barrier for holes is within 0.1 eV of the median of 2 series of measurements (whose values span 1.2 eV). In the check's ZrO₂ on GaN, the insulator's conduction edge over the channel's valence edge is 0.32 eV below one group's measured value, and the barrier for holes is 0.75 eV above one group's measured value. Nitrogen moves the valence edge, and this design may miss by another amount.", "quench_ps": 13.8, "partly_crystallised": false, "strongest_bragg_peak_of_the_cations": 0.234, "barriers_ev": {"electrons": 1.42, "holes": 0.298}, "r2scan_gap_at_one_k_point_ev": 1.743, "largest_force_left_ev_angstrom": 0.08, "structure_from_learned_potential": {"lattice_angstrom": [[9.567, 5.524, 0.0], [-9.567, 5.524, 0.0], [0.0, 0.0, 46.006]], "sites_fractional": [["Ga", 0.9972, 0.4956, 0.6061], ["Ga", 0.1639, 0.8308, 0.6088], ["Ga", 0.001, 0.9978, 0.6075], ["Ga", 0.1696, 0.3321, 0.609], ["Ga", 0.328, 0.6682, 0.6104], ["Ga", 0.33, 0.1624, 0.6114], ["Ga", 0.4994, 0.4984, 0.612], ["Ga", 0.6681, 0.8298, 0.6093], ["Ga", 0.4993, 0.9991, 0.6074], ["Ga", 0.6688, 0.3224, 0.6154], ["Ga", 0.8299, 0.6584, 0.6098], ["Ga", 0.8325, 0.1599, 0.6073], ["N", 0.1649, 0.6645, 0.5947], ["N", 0.3307, 0.9995, 0.5956], ["N", 0.1702, 0.1671, 0.5947], ["N", 0.3351, 0.5033, 0.5975], ["N", 0.4997, 0.8293, 0.5964], ["N", 0.5016, 0.3304, 0.5998], ["N", 0.6643, 0.6618, 0.5961], ["N", 0.8319, 0.9924, 0.5947], ["N", 0.6666, 0.1646, 0.5949], ["N", 0.8252, 0.491, 0.596], ["N", 0.995, 0.8264, 0.5959], ["N", 0.0021, 0.3286, 0.5954], ["Ga", 0.1672, 0.6668, 0.5527], ["Ga", 0.3326, 0.0006, 0.5533], ["Ga", 0.168, 0.1671, 0.5529], ["Ga", 0.3343, 0.5009, 0.554], ["Ga", 0.5002, 0.8325, 0.5535], ["Ga", 0.5011, 0.3328, 0.5553], ["Ga", 0.6663, 0.6658, 0.5536], ["Ga", 0.8329, 0.9987, 0.5527], ["Ga", 0.6666, 0.1678, 0.5532], ["Ga", 0.8306, 0.4983, 0.5537], ["Ga", 0.9991, 0.8319, 0.5534], ["Ga", 0.0006, 0.3323, 0.5529], ["N", 0.0, 0.5, 0.5395], ["N", 0.1667, 0.8333, 0.5395], ["N", 0.0, 0.0, 0.5395], ["N", 0.1667, 0.3333, 0.5395], ["N", 0.3333, 0.6667, 0.5395], ["N", 0.3333, 0.1667, 0.5395], ["N", 0.5, 0.5, 0.5395], ["N", 0.6667, 0.8333, 0.5395], ["N", 0.5, 0.0, 0.5395], ["N", 0.6667, 0.3333, 0.5395], ["N", 0.8333, 0.6667, 0.5395], ["N", 0.8333, 0.1667, 0.5395], ["Ga", 0.0, 0.5, 0.497], ["Ga", 0.1667, 0.8333, 0.497], ["Ga", 0.0, 0.0, 0.497], ["Ga", 0.1667, 0.3333, 0.497], ["Ga", 0.3333, 0.6667, 0.497], ["Ga", 0.3333, 0.1667, 0.497], ["Ga", 0.5, 0.5, 0.497], ["Ga", 0.6667, 0.8333, 0.497], ["Ga", 0.5, 0.0, 0.497], ["Ga", 0.6667, 0.3333, 0.497], ["Ga", 0.8333, 0.6667, 0.497], ["Ga", 0.8333, 0.1667, 0.497], ["N", 0.1667, 0.6667, 0.4831], ["N", 0.3333, 1.0, 0.4831], ["N", 0.1667, 0.1667, 0.4831], ["N", 0.3333, 0.5, 0.4831], ["N", 0.5, 0.8333, 0.4831], ["N", 0.5, 0.3333, 0.4831], ["N", 0.6667, 0.6667, 0.4831], ["N", 0.8333, 1.0, 0.4831], ["N", 0.6667, 0.1667, 0.4831], ["N", 0.8333, 0.5, 0.4831], ["N", 0.0, 0.8333, 0.4831], ["N", 1.0, 0.3333, 0.4831], ["Ga", 0.1667, 0.6667, 0.4405], ["Ga", 0.3333, 1.0, 0.4405], ["Ga", 0.1667, 0.1667, 0.4405], ["Ga", 0.3333, 0.5, 0.4405], ["Ga", 0.5, 0.8333, 0.4405], ["Ga", 0.5, 0.3333, 0.4405], ["Ga", 0.6667, 0.6667, 0.4405], ["Ga", 0.8333, 1.0, 0.4405], ["Ga", 0.6667, 0.1667, 0.4405], ["Ga", 0.8333, 0.5, 0.4405], ["Ga", 0.0, 0.8333, 0.4405], ["Ga", 1.0, 0.3333, 0.4405], ["N", 0.0, 0.5, 0.4266], ["N", 0.1667, 0.8333, 0.4266], ["N", 0.0, 0.0, 0.4266], ["N", 0.1667, 0.3333, 0.4266], ["N", 0.3333, 0.6667, 0.4266], ["N", 0.3333, 0.1667, 0.4266], ["N", 0.5, 0.5, 0.4266], ["N", 0.6667, 0.8333, 0.4266], ["N", 0.5, 0.0, 0.4266], ["N", 0.6667, 0.3333, 0.4266], ["N", 0.8333, 0.6667, 0.4266], ["N", 0.8333, 0.1667, 0.4266], ["Ga", 0.0, 0.5, 0.3841], ["Ga", 0.1667, 0.8333, 0.3841], ["Ga", 0.0, 0.0, 0.3841], ["Ga", 0.1667, 0.3333, 0.3841], ["Ga", 0.3333, 0.6667, 0.3841], ["Ga", 0.3333, 0.1667, 0.3841], ["Ga", 0.5, 0.5, 0.3841], ["Ga", 0.6667, 0.8333, 0.3841], ["Ga", 0.5, 0.0, 0.3841], ["Ga", 0.6667, 0.3333, 0.3841], ["Ga", 0.8333, 0.6667, 0.3841], ["Ga", 0.8333, 0.1667, 0.3841], ["N", 0.1667, 0.6667, 0.3701], ["N", 0.3333, 1.0, 0.3701], ["N", 0.1667, 0.1667, 0.3701], ["N", 0.3333, 0.5, 0.3701], ["N", 0.5, 0.8333, 0.3701], ["N", 0.5, 0.3333, 0.3701], ["N", 0.6667, 0.6667, 0.3701], ["N", 0.8333, 1.0, 0.3701], ["N", 0.6667, 0.1667, 0.3701], ["N", 0.8333, 0.5, 0.3701], ["N", 0.0, 0.8333, 0.3701], ["N", 1.0, 0.3333, 0.3701], ["H", 0.3333, 1.0, 0.348], ["H", 0.1667, 0.1667, 0.348], ["H", 0.3333, 0.5, 0.348], ["H", 0.5, 0.8333, 0.348], ["H", 0.6667, 0.6667, 0.348], ["H", 0.6667, 0.1667, 0.348], ["H", 0.8333, 0.5, 0.348], ["H", 0.0, 0.8333, 0.348], ["H", 1.0, 0.3333, 0.348], ["Ga", 0.9997, 0.504, 0.0016], ["Ga", 0.1668, 0.8353, 0.0003], ["Ga", 0.011, 0.0138, 0.9981], ["Ga", 0.1704, 0.3394, 0.0024], ["Ga", 0.3353, 0.6678, 0.001], ["Ga", 0.3359, 0.1733, 0.9974], ["Ga", 0.5032, 0.5033, 0.9987], ["Ga", 0.6778, 0.8417, 0.0007], ["Ga", 0.5058, 0.0026, 0.9983], ["Ga", 0.6702, 0.3368, 0.0012], ["Ga", 0.8375, 0.6748, 0.0006], ["Ga", 0.8377, 0.174, 0.0021], ["N", 0.1692, 0.6712, 0.0141], ["N", 0.3368, 0.0044, 0.0109], ["N", 0.1746, 0.1734, 0.0144], ["N", 0.3409, 0.5057, 0.0147], ["N", 0.5042, 0.8355, 0.0132], ["N", 0.5014, 0.3362, 0.0128], ["N", 0.6679, 0.6692, 0.0133], ["N", 0.8443, 0.0097, 0.0144], ["N", 0.6671, 0.169, 0.0146], ["N", 0.834, 0.5063, 0.0144], ["N", 0.0047, 0.8416, 0.0141], ["N", 0.0032, 0.3401, 0.0151], ["Ga", 0.1671, 0.6675, 0.0567], ["Ga", 0.3342, 0.0012, 0.0553], ["Ga", 0.1676, 0.1666, 0.0564], ["Ga", 0.335, 0.501, 0.0568], ["Ga", 0.5007, 0.8338, 0.0561], ["Ga", 0.4994, 0.3336, 0.0559], ["Ga", 0.6663, 0.6665, 0.0562], ["Ga", 0.8358, 0.0012, 0.0566], ["Ga", 0.6663, 0.1665, 0.0567], ["Ga", 0.8333, 0.501, 0.0568], ["Ga", 0.0006, 0.8349, 0.0563], ["Ga", 0.0005, 0.3341, 0.0572], ["N", 0.0, 0.5, 0.0704], ["N", 0.1667, 0.8333, 0.0704], ["N", 0.0, 0.0, 0.0704], ["N", 0.1667, 0.3333, 0.0704], ["N", 0.3333, 0.6667, 0.0704], ["N", 0.3333, 0.1667, 0.0704], ["N", 0.5, 0.5, 0.0704], ["N", 0.6667, 0.8333, 0.0704], ["N", 0.5, 0.0, 0.0704], ["N", 0.6667, 0.3333, 0.0704], ["N", 0.8333, 0.6667, 0.0704], ["N", 0.8333, 0.1667, 0.0704], ["Ga", 0.0, 0.5, 0.1129], ["Ga", 0.1667, 0.8333, 0.1129], ["Ga", 0.0, 0.0, 0.1129], ["Ga", 0.1667, 0.3333, 0.1129], ["Ga", 0.3333, 0.6667, 0.1129], ["Ga", 0.3333, 0.1667, 0.1129], ["Ga", 0.5, 0.5, 0.1129], ["Ga", 0.6667, 0.8333, 0.1129], ["Ga", 0.5, 0.0, 0.1129], ["Ga", 0.6667, 0.3333, 0.1129], ["Ga", 0.8333, 0.6667, 0.1129], ["Ga", 0.8333, 0.1667, 0.1129], ["N", 0.1667, 0.6667, 0.1268], ["N", 0.3333, 1.0, 0.1268], ["N", 0.1667, 0.1667, 0.1268], ["N", 0.3333, 0.5, 0.1268], ["N", 0.5, 0.8333, 0.1268], ["N", 0.5, 0.3333, 0.1268], ["N", 0.6667, 0.6667, 0.1268], ["N", 0.8333, 1.0, 0.1268], ["N", 0.6667, 0.1667, 0.1268], ["N", 0.8333, 0.5, 0.1268], ["N", 0.0, 0.8333, 0.1268], ["N", 1.0, 0.3333, 0.1268], ["Ga", 0.1667, 0.6667, 0.1694], ["Ga", 0.3333, 1.0, 0.1694], ["Ga", 0.1667, 0.1667, 0.1694], ["Ga", 0.3333, 0.5, 0.1694], ["Ga", 0.5, 0.8333, 0.1694], ["Ga", 0.5, 0.3333, 0.1694], ["Ga", 0.6667, 0.6667, 0.1694], ["Ga", 0.8333, 1.0, 0.1694], ["Ga", 0.6667, 0.1667, 0.1694], ["Ga", 0.8333, 0.5, 0.1694], ["Ga", 0.0, 0.8333, 0.1694], ["Ga", 1.0, 0.3333, 0.1694], ["N", 0.0, 0.5, 0.1833], ["N", 0.1667, 0.8333, 0.1833], ["N", 0.0, 0.0, 0.1833], ["N", 0.1667, 0.3333, 0.1833], ["N", 0.3333, 0.6667, 0.1833], ["N", 0.3333, 0.1667, 0.1833], ["N", 0.5, 0.5, 0.1833], ["N", 0.6667, 0.8333, 0.1833], ["N", 0.5, 0.0, 0.1833], ["N", 0.6667, 0.3333, 0.1833], ["N", 0.8333, 0.6667, 0.1833], ["N", 0.8333, 0.1667, 0.1833], ["Ga", 0.0, 0.5, 0.2258], ["Ga", 0.1667, 0.8333, 0.2258], ["Ga", 0.0, 0.0, 0.2258], ["Ga", 0.1667, 0.3333, 0.2258], ["Ga", 0.3333, 0.6667, 0.2258], ["Ga", 0.3333, 0.1667, 0.2258], ["Ga", 0.5, 0.5, 0.2258], ["Ga", 0.6667, 0.8333, 0.2258], ["Ga", 0.5, 0.0, 0.2258], ["Ga", 0.6667, 0.3333, 0.2258], ["Ga", 0.8333, 0.6667, 0.2258], ["Ga", 0.8333, 0.1667, 0.2258], ["N", 0.1667, 0.6667, 0.2397], ["N", 0.3333, 1.0, 0.2397], ["N", 0.1667, 0.1667, 0.2397], ["N", 0.3333, 0.5, 0.2397], ["N", 0.5, 0.8333, 0.2397], ["N", 0.5, 0.3333, 0.2397], ["N", 0.6667, 0.6667, 0.2397], ["N", 0.8333, 1.0, 0.2397], ["N", 0.6667, 0.1667, 0.2397], ["N", 0.8333, 0.5, 0.2397], ["N", 0.0, 0.8333, 0.2397], ["N", 1.0, 0.3333, 0.2397], ["H", 0.3333, 1.0, 0.2619], ["H", 0.1667, 0.1667, 0.2619], ["H", 0.3333, 0.5, 0.2619], ["H", 0.5, 0.8333, 0.2619], ["H", 0.6667, 0.6667, 0.2619], ["H", 0.6667, 0.1667, 0.2619], ["H", 0.8333, 0.5, 0.2619], ["H", 0.0, 0.8333, 0.2619], ["H", 1.0, 0.3333, 0.2619], ["Zr", 0.8847, 0.4786, 0.6794], ["N", 0.0295, 0.1688, 0.7872], ["O", 0.1653, 0.7525, 0.898], ["O", 0.7028, 0.6788, 0.6992], ["Zr", 0.5152, 0.8462, 0.677], ["O", 0.2, 0.1151, 0.819], ["O", 0.9482, 0.8139, 0.9143], ["O", 0.8284, 0.1887, 0.962], ["O", 0.5989, 0.8083, 0.9154], ["O", 0.9806, 0.5041, 0.9615], ["Zr", 0.7179, 0.6937, 0.9167], ["Si", 0.2179, 0.7492, 0.6702], ["N", 0.9188, 0.8943, 0.8221], ["N", 0.1121, 0.9048, 0.8616], ["Zr", 0.6858, 0.9989, 0.9386], ["N", 0.1949, 0.0133, 0.91], ["Si", 0.0573, 0.6794, 0.7251], ["O", 0.4007, 0.3685, 0.7078], ["Si", 0.1569, 0.1602, 0.6614], ["N", 0.4912, 0.547, 0.898], ["O", 0.312, 0.6872, 0.6519], ["O", 0.8242, 0.1603, 0.908], ["O", 0.4607, 0.4547, 0.8316], ["Si", 0.933, 0.2138, 0.8084], ["O", 0.9743, 0.6001, 0.8061], ["Si", 0.2023, 0.1349, 0.9346], ["O", 0.1548, 0.4077, 0.7099], ["O", 0.0749, 0.8375, 0.7254], ["N", 0.5726, 0.9422, 0.7516], ["O", 0.349, 0.2004, 0.9546], ["Zr", 0.3322, 0.4739, 0.6878], ["O", 0.4863, 0.9859, 0.6468], ["Si", 0.9113, 0.4565, 0.8231], ["O", 0.883, 0.5805, 0.7253], ["Zr", 0.7803, 0.9123, 0.8512], ["Zr", 0.4622, 0.2891, 0.7399], ["O", 0.1287, 0.6562, 0.7531], ["O", 0.2082, 0.3235, 0.6491], ["N", 0.5371, 0.7912, 0.8604], ["Si", 0.6615, 0.1986, 0.8028], ["N", 0.6808, 0.8749, 0.8057], ["N", 0.5991, 0.479, 0.7522], ["N", 0.8568, 0.8815, 0.7588], ["Si", 0.0092, 0.8476, 0.9484], ["O", 0.304, 0.9464, 0.7552], ["O", 0.7904, 0.6328, 0.6503], ["Zr", 0.1456, 0.5596, 0.8714], ["N", 0.3094, 0.6266, 0.9038], ["O", 0.9406, 0.4737, 0.8575], ["N", 0.9131, 0.1425, 0.7335], ["Si", 0.203, 0.9863, 0.7359], ["O", 0.7575, 0.7531, 0.8768], ["Si", 0.753, 0.1848, 0.6693], ["O", 0.5015, 0.498, 0.9566], ["N", 0.9535, 0.0281, 0.8822], ["Zr", 0.5539, 0.3568, 0.9303], ["O", 0.8573, 0.7257, 0.9613], ["Zr", 0.5173, 0.5182, 0.7902], ["Zr", 0.1522, 0.6371, 0.9351], ["Si", 0.0897, 0.9455, 0.8272], ["O", 0.2394, 0.7035, 0.8377], ["O", 0.4605, 0.2818, 0.8836], ["O", 0.3106, 0.0884, 0.7112], ["O", 0.1815, 0.341, 0.9635], ["Zr", 0.8472, 0.3372, 0.9334], ["O", 0.1504, 0.8788, 0.804], ["Si", 0.2363, 0.9161, 0.8867], ["O", 0.9791, 0.4888, 0.645], ["O", 0.3456, 0.8724, 0.6907], ["N", 0.4143, 0.8582, 0.795], ["N", 0.6738, 0.2813, 0.6571], ["Si", 0.4789, 0.7001, 0.8922], ["O", 0.5308, 0.9945, 0.9588], ["Si", 0.9717, 0.0584, 0.7558], ["O", 0.8152, 0.1241, 0.6458], ["Zr", 0.3149, 0.4723, 0.9354], ["O", 0.9993, 0.3832, 0.8103], ["O", 0.299, 0.6338, 0.9611], ["O", 0.1624, 0.8214, 0.648], ["Zr", 0.5573, 0.1827, 0.8719], ["O", 0.658, 0.7974, 0.6515], ["Si", 0.0374, 0.9451, 0.89], ["O", 0.0873, 0.1676, 0.692], ["Si", 0.5483, 0.8291, 0.7811], ["O", 0.4484, 0.6718, 0.6991], ["O", 0.5898, 0.1027, 0.8325], ["Si", 0.8044, 0.834, 0.794], ["N", 0.8835, 0.2932, 0.6938], ["O", 0.4778, 0.6617, 0.7743], ["O", 0.7855, 0.1721, 0.7897], ["Si", 0.6693, 0.6598, 0.6647], ["N", 0.5485, 0.162, 0.775], ["Zr", 0.3666, 0.393, 0.8696], ["O", 0.6739, 0.3416, 0.9609], ["O", 0.5136, 0.5302, 0.6536], ["Si", 0.1898, 0.177, 0.787], ["Si", 0.0136, 0.2556, 0.7068], ["O", 0.0318, 0.0283, 0.6458], ["O", 0.7301, 0.8816, 0.9622], ["Zr", 0.7644, 0.6656, 0.7397], ["Zr", 0.4403, 0.8759, 0.8411], ["O", 0.3058, 0.1527, 0.654], ["O", 0.7407, 0.3555, 0.8173], ["N", 0.0902, 0.6366, 0.6924], ["N", 0.0384, 0.4432, 0.9107], ["N", 0.143, 0.0777, 0.755], ["Zr", 0.0148, 0.2327, 0.8873], ["N", 0.6369, 0.0499, 0.6924], ["O", 0.7232, 0.5173, 0.9162], ["N", 0.0633, 0.0174, 0.9577], ["O", 0.8908, 0.1504, 0.8414], ["N", 0.4029, 0.9849, 0.8755], ["Zr", 0.4629, 0.1042, 0.6809], ["Zr", 0.7125, 0.1357, 0.7338], ["O", 0.6476, 0.2424, 0.9102], ["O", 0.3433, 0.312, 0.7786], ["O", 0.126, 0.8012, 0.9582], ["O", 0.5839, 0.2274, 0.7167], ["Zr", 0.173, 0.7239, 0.7941], ["Si", 0.4557, 0.9852, 0.7685], ["O", 0.177, 0.3936, 0.8612], ["O", 0.7311, 0.6631, 0.7895], ["N", 0.2103, 0.2688, 0.9109]]}, "structure_after_r2scan": {"lattice_angstrom": [[9.567, 5.524, 0.0], [-9.567, 5.524, 0.0], [0.0, 0.0, 46.006]], "sites_fractional": [["Ga", 0.9973, 0.4964, 0.6066], ["Ga", 0.164, 0.8305, 0.609], ["Ga", 0.001, 0.9976, 0.6079], ["Ga", 0.1691, 0.3317, 0.6092], ["Ga", 0.3274, 0.6676, 0.6107], ["Ga", 0.3297, 0.1626, 0.6115], ["Ga", 0.4992, 0.4982, 0.612], ["Ga", 0.6679, 0.8297, 0.6096], ["Ga", 0.499, 0.9989, 0.6078], ["Ga", 0.6684, 0.322, 0.6158], ["Ga", 0.8297, 0.6585, 0.61], ["Ga", 0.8318, 0.1599, 0.6077], ["N", 0.1652, 0.6647, 0.5947], ["N", 0.3304, 0.9995, 0.5957], ["N", 0.1698, 0.1672, 0.5947], ["N", 0.3347, 0.5028, 0.5975], ["N", 0.4995, 0.8289, 0.5966], ["N", 0.5015, 0.3304, 0.5997], ["N", 0.6642, 0.662, 0.5961], ["N", 0.832, 0.9927, 0.5949], ["N", 0.6664, 0.1644, 0.595], ["N", 0.8253, 0.4913, 0.5961], ["N", 0.9952, 0.8266, 0.596], ["N", 0.0017, 0.3288, 0.5957], ["Ga", 0.1671, 0.6669, 0.5529], ["Ga", 0.3327, 0.0007, 0.5534], ["Ga", 0.168, 0.1671, 0.553], ["Ga", 0.3342, 0.501, 0.5542], ["Ga", 0.5001, 0.8325, 0.5537], ["Ga", 0.5011, 0.3328, 0.5554], ["Ga", 0.6663, 0.6659, 0.5537], ["Ga", 0.8329, 0.9987, 0.553], ["Ga", 0.6666, 0.1678, 0.5534], ["Ga", 0.8306, 0.4981, 0.5539], ["Ga", 0.999, 0.8318, 0.5535], ["Ga", 0.0006, 0.3325, 0.5532], ["N", 0.0, 0.5, 0.5395], ["N", 0.1667, 0.8333, 0.5395], ["N", 0.0, 0.0, 0.5395], ["N", 0.1667, 0.3333, 0.5395], ["N", 0.3333, 0.6667, 0.5395], ["N", 0.3333, 0.1667, 0.5395], ["N", 0.5, 0.5, 0.5395], ["N", 0.6667, 0.8333, 0.5395], ["N", 0.5, 0.0, 0.5395], ["N", 0.6667, 0.3333, 0.5395], ["N", 0.8333, 0.6667, 0.5395], ["N", 0.8333, 0.1667, 0.5395], ["Ga", 0.0, 0.5, 0.497], ["Ga", 0.1667, 0.8333, 0.497], ["Ga", 0.0, 0.0, 0.497], ["Ga", 0.1667, 0.3333, 0.497], ["Ga", 0.3333, 0.6667, 0.497], ["Ga", 0.3333, 0.1667, 0.497], ["Ga", 0.5, 0.5, 0.497], ["Ga", 0.6667, 0.8333, 0.497], ["Ga", 0.5, 0.0, 0.497], ["Ga", 0.6667, 0.3333, 0.497], ["Ga", 0.8333, 0.6667, 0.497], ["Ga", 0.8333, 0.1667, 0.497], ["N", 0.1667, 0.6667, 0.4831], ["N", 0.3333, 1.0, 0.4831], ["N", 0.1667, 0.1667, 0.4831], ["N", 0.3333, 0.5, 0.4831], ["N", 0.5, 0.8333, 0.4831], ["N", 0.5, 0.3333, 0.4831], ["N", 0.6667, 0.6667, 0.4831], ["N", 0.8333, 1.0, 0.4831], ["N", 0.6667, 0.1667, 0.4831], ["N", 0.8333, 0.5, 0.4831], ["N", 0.0, 0.8333, 0.4831], ["N", 1.0, 0.3333, 0.4831], ["Ga", 0.1667, 0.6667, 0.4405], ["Ga", 0.3333, 1.0, 0.4405], ["Ga", 0.1667, 0.1667, 0.4405], ["Ga", 0.3333, 0.5, 0.4405], ["Ga", 0.5, 0.8333, 0.4405], ["Ga", 0.5, 0.3333, 0.4405], ["Ga", 0.6667, 0.6667, 0.4405], ["Ga", 0.8333, 1.0, 0.4405], ["Ga", 0.6667, 0.1667, 0.4405], ["Ga", 0.8333, 0.5, 0.4405], ["Ga", 0.0, 0.8333, 0.4405], ["Ga", 1.0, 0.3333, 0.4405], ["N", 0.0, 0.5, 0.4266], ["N", 0.1667, 0.8333, 0.4266], ["N", 0.0, 0.0, 0.4266], ["N", 0.1667, 0.3333, 0.4266], ["N", 0.3333, 0.6667, 0.4266], ["N", 0.3333, 0.1667, 0.4266], ["N", 0.5, 0.5, 0.4266], ["N", 0.6667, 0.8333, 0.4266], ["N", 0.5, 0.0, 0.4266], ["N", 0.6667, 0.3333, 0.4266], ["N", 0.8333, 0.6667, 0.4266], ["N", 0.8333, 0.1667, 0.4266], ["Ga", 0.0, 0.5, 0.3841], ["Ga", 0.1667, 0.8333, 0.3841], ["Ga", 0.0, 0.0, 0.3841], ["Ga", 0.1667, 0.3333, 0.3841], ["Ga", 0.3333, 0.6667, 0.3841], ["Ga", 0.3333, 0.1667, 0.3841], ["Ga", 0.5, 0.5, 0.3841], ["Ga", 0.6667, 0.8333, 0.3841], ["Ga", 0.5, 0.0, 0.3841], ["Ga", 0.6667, 0.3333, 0.3841], ["Ga", 0.8333, 0.6667, 0.3841], ["Ga", 0.8333, 0.1667, 0.3841], ["N", 0.1667, 0.6667, 0.3701], ["N", 0.3333, 1.0, 0.3701], ["N", 0.1667, 0.1667, 0.3701], ["N", 0.3333, 0.5, 0.3701], ["N", 0.5, 0.8333, 0.3701], ["N", 0.5, 0.3333, 0.3701], ["N", 0.6667, 0.6667, 0.3701], ["N", 0.8333, 1.0, 0.3701], ["N", 0.6667, 0.1667, 0.3701], ["N", 0.8333, 0.5, 0.3701], ["N", 0.0, 0.8333, 0.3701], ["N", 1.0, 0.3333, 0.3701], ["H", 0.3333, 1.0, 0.348], ["H", 0.1667, 0.1667, 0.348], ["H", 0.3333, 0.5, 0.348], ["H", 0.5, 0.8333, 0.348], ["H", 0.6667, 0.6667, 0.348], ["H", 0.6667, 0.1667, 0.348], ["H", 0.8333, 0.5, 0.348], ["H", 0.0, 0.8333, 0.348], ["H", 1.0, 0.3333, 0.348], ["Ga", 0.9969, 0.5025, 0.0013], ["Ga", 0.1635, 0.8335, 0.0001], ["Ga", 0.0075, 0.0116, 0.998], ["Ga", 0.1678, 0.3372, 0.0021], ["Ga", 0.332, 0.6653, 0.0009], ["Ga", 0.3327, 0.1713, 0.9972], ["Ga", 0.5002, 0.5013, 0.9984], ["Ga", 0.6752, 0.8411, 0.0008], ["Ga", 0.5034, 0.001, 0.9981], ["Ga", 0.6672, 0.3349, 0.0012], ["Ga", 0.8341, 0.6728, 0.0006], ["Ga", 0.8353, 0.1723, 0.0017], ["N", 0.1665, 0.6699, 0.0141], ["N", 0.3342, 0.0027, 0.0108], ["N", 0.172, 0.1711, 0.0144], ["N", 0.3382, 0.5036, 0.0146], ["N", 0.5013, 0.8337, 0.0132], ["N", 0.4984, 0.3343, 0.0129], ["N", 0.6651, 0.6679, 0.0133], ["N", 0.8423, 0.009, 0.0147], ["N", 0.6648, 0.1674, 0.0146], ["N", 0.8314, 0.5049, 0.0144], ["N", 0.0017, 0.8397, 0.0141], ["N", 0.0011, 0.339, 0.0149], ["Ga", 0.1667, 0.6673, 0.0565], ["Ga", 0.3339, 0.001, 0.0552], ["Ga", 0.1672, 0.1663, 0.0562], ["Ga", 0.3347, 0.5006, 0.0566], ["Ga", 0.5003, 0.8336, 0.0559], ["Ga", 0.4989, 0.3333, 0.0558], ["Ga", 0.6659, 0.6663, 0.056], ["Ga", 0.8357, 0.0015, 0.0566], ["Ga", 0.666, 0.1663, 0.0566], ["Ga", 0.833, 0.5009, 0.0567], ["Ga", 0.0003, 0.8348, 0.0562], ["Ga", 0.0001, 0.3339, 0.0569], ["N", 0.0, 0.5, 0.0704], ["N", 0.1667, 0.8333, 0.0704], ["N", 0.0, 0.0, 0.0704], ["N", 0.1667, 0.3333, 0.0704], ["N", 0.3333, 0.6667, 0.0704], ["N", 0.3333, 0.1667, 0.0704], ["N", 0.5, 0.5, 0.0704], ["N", 0.6667, 0.8333, 0.0704], ["N", 0.5, 0.0, 0.0704], ["N", 0.6667, 0.3333, 0.0704], ["N", 0.8333, 0.6667, 0.0704], ["N", 0.8333, 0.1667, 0.0704], ["Ga", 0.0, 0.5, 0.1129], ["Ga", 0.1667, 0.8333, 0.1129], ["Ga", 0.0, 0.0, 0.1129], ["Ga", 0.1667, 0.3333, 0.1129], ["Ga", 0.3333, 0.6667, 0.1129], ["Ga", 0.3333, 0.1667, 0.1129], ["Ga", 0.5, 0.5, 0.1129], ["Ga", 0.6667, 0.8333, 0.1129], ["Ga", 0.5, 0.0, 0.1129], ["Ga", 0.6667, 0.3333, 0.1129], ["Ga", 0.8333, 0.6667, 0.1129], ["Ga", 0.8333, 0.1667, 0.1129], ["N", 0.1667, 0.6667, 0.1268], ["N", 0.3333, 1.0, 0.1268], ["N", 0.1667, 0.1667, 0.1268], ["N", 0.3333, 0.5, 0.1268], ["N", 0.5, 0.8333, 0.1268], ["N", 0.5, 0.3333, 0.1268], ["N", 0.6667, 0.6667, 0.1268], ["N", 0.8333, 1.0, 0.1268], ["N", 0.6667, 0.1667, 0.1268], ["N", 0.8333, 0.5, 0.1268], ["N", 0.0, 0.8333, 0.1268], ["N", 1.0, 0.3333, 0.1268], ["Ga", 0.1667, 0.6667, 0.1694], ["Ga", 0.3333, 1.0, 0.1694], ["Ga", 0.1667, 0.1667, 0.1694], ["Ga", 0.3333, 0.5, 0.1694], ["Ga", 0.5, 0.8333, 0.1694], ["Ga", 0.5, 0.3333, 0.1694], ["Ga", 0.6667, 0.6667, 0.1694], ["Ga", 0.8333, 1.0, 0.1694], ["Ga", 0.6667, 0.1667, 0.1694], ["Ga", 0.8333, 0.5, 0.1694], ["Ga", 0.0, 0.8333, 0.1694], ["Ga", 1.0, 0.3333, 0.1694], ["N", 0.0, 0.5, 0.1833], ["N", 0.1667, 0.8333, 0.1833], ["N", 0.0, 0.0, 0.1833], ["N", 0.1667, 0.3333, 0.1833], ["N", 0.3333, 0.6667, 0.1833], ["N", 0.3333, 0.1667, 0.1833], ["N", 0.5, 0.5, 0.1833], ["N", 0.6667, 0.8333, 0.1833], ["N", 0.5, 0.0, 0.1833], ["N", 0.6667, 0.3333, 0.1833], ["N", 0.8333, 0.6667, 0.1833], ["N", 0.8333, 0.1667, 0.1833], ["Ga", 0.0, 0.5, 0.2258], ["Ga", 0.1667, 0.8333, 0.2258], ["Ga", 0.0, 0.0, 0.2258], ["Ga", 0.1667, 0.3333, 0.2258], ["Ga", 0.3333, 0.6667, 0.2258], ["Ga", 0.3333, 0.1667, 0.2258], ["Ga", 0.5, 0.5, 0.2258], ["Ga", 0.6667, 0.8333, 0.2258], ["Ga", 0.5, 0.0, 0.2258], ["Ga", 0.6667, 0.3333, 0.2258], ["Ga", 0.8333, 0.6667, 0.2258], ["Ga", 0.8333, 0.1667, 0.2258], ["N", 0.1667, 0.6667, 0.2397], ["N", 0.3333, 1.0, 0.2397], ["N", 0.1667, 0.1667, 0.2397], ["N", 0.3333, 0.5, 0.2397], ["N", 0.5, 0.8333, 0.2397], ["N", 0.5, 0.3333, 0.2397], ["N", 0.6667, 0.6667, 0.2397], ["N", 0.8333, 1.0, 0.2397], ["N", 0.6667, 0.1667, 0.2397], ["N", 0.8333, 0.5, 0.2397], ["N", 0.0, 0.8333, 0.2397], ["N", 1.0, 0.3333, 0.2397], ["H", 0.3333, 1.0, 0.2619], ["H", 0.1667, 0.1667, 0.2619], ["H", 0.3333, 0.5, 0.2619], ["H", 0.5, 0.8333, 0.2619], ["H", 0.6667, 0.6667, 0.2619], ["H", 0.6667, 0.1667, 0.2619], ["H", 0.8333, 0.5, 0.2619], ["H", 0.0, 0.8333, 0.2619], ["H", 1.0, 0.3333, 0.2619], ["Zr", 0.8829, 0.4803, 0.6795], ["N", 0.0242, 0.1684, 0.7871], ["O", 0.1591, 0.7486, 0.8977], ["O", 0.6984, 0.6745, 0.6991], ["Zr", 0.515, 0.8472, 0.6771], ["O", 0.1911, 0.111, 0.8188], ["O", 0.9411, 0.8059, 0.9143], ["O", 0.8229, 0.1861, 0.962], ["O", 0.593, 0.7977, 0.9169], ["O", 0.9753, 0.5011, 0.9615], ["Zr", 0.712, 0.6844, 0.916], ["Si", 0.2155, 0.7472, 0.6704], ["N", 0.9092, 0.8914, 0.8219], ["N", 0.1037, 0.9006, 0.8612], ["Zr", 0.6809, 0.9958, 0.9381], ["N", 0.1858, 0.0066, 0.91], ["Si", 0.0521, 0.6785, 0.7253], ["O", 0.3953, 0.3673, 0.7074], ["Si", 0.1565, 0.1599, 0.6619], ["N", 0.4834, 0.5413, 0.8979], ["O", 0.3087, 0.684, 0.6522], ["O", 0.8215, 0.16, 0.9081], ["O", 0.4517, 0.4499, 0.8316], ["Si", 0.9282, 0.2119, 0.8089], ["O", 0.9669, 0.5983, 0.8074], ["Si", 0.1949, 0.1306, 0.9344], ["O", 0.1517, 0.4071, 0.7102], ["O", 0.0682, 0.8358, 0.7255], ["N", 0.5655, 0.9401, 0.7519], ["O", 0.3433, 0.1947, 0.9546], ["Zr", 0.328, 0.4747, 0.6876], ["O", 0.4843, 0.9854, 0.6469], ["Si", 0.904, 0.4533, 0.8239], ["O", 0.8779, 0.5781, 0.7252], ["Zr", 0.7719, 0.9047, 0.8519], ["Zr", 0.4557, 0.2879, 0.7398], ["O", 0.1218, 0.6562, 0.7538], ["O", 0.2062, 0.3226, 0.6493], ["N", 0.5351, 0.794, 0.8622], ["Si", 0.6562, 0.1958, 0.8031], ["N", 0.6672, 0.867, 0.8061], ["N", 0.5925, 0.4775, 0.752], ["N", 0.8474, 0.881, 0.7588], ["Si", 0.0034, 0.8432, 0.9483], ["O", 0.3017, 0.9524, 0.7546], ["O", 0.7893, 0.6334, 0.6502], ["Zr", 0.1385, 0.5556, 0.8716], ["N", 0.3037, 0.623, 0.9045], ["O", 0.9334, 0.4684, 0.8583], ["N", 0.9078, 0.1426, 0.7335], ["Si", 0.1966, 0.986, 0.7355], ["O", 0.7523, 0.7448, 0.8762], ["Si", 0.7505, 0.1853, 0.6696], ["O", 0.4957, 0.4917, 0.9566], ["N", 0.9409, 0.0187, 0.8835], ["Zr", 0.5456, 0.347, 0.9306], ["O", 0.851, 0.7215, 0.9613], ["Zr", 0.5096, 0.5171, 0.7903], ["Zr", 0.1479, 0.6339, 0.9349], ["Si", 0.0798, 0.941, 0.8268], ["O", 0.2364, 0.7007, 0.8382], ["O", 0.4551, 0.2772, 0.8845], ["O", 0.2995, 0.0852, 0.7099], ["O", 0.1775, 0.3331, 0.9634], ["Zr", 0.8412, 0.3348, 0.9333], ["O", 0.1398, 0.8748, 0.8031], ["Si", 0.2283, 0.9118, 0.8862], ["O", 0.9808, 0.4947, 0.6453], ["O", 0.3436, 0.8709, 0.6907], ["N", 0.4059, 0.8577, 0.7948], ["N", 0.6741, 0.2832, 0.6573], ["Si", 0.4729, 0.6959, 0.893], ["O", 0.5259, 0.9903, 0.9587], ["Si", 0.9649, 0.057, 0.7557], ["O", 0.8131, 0.1248, 0.6461], ["Zr", 0.3093, 0.467, 0.9352], ["O", 0.9934, 0.3814, 0.8111], ["O", 0.2913, 0.6256, 0.9615], ["O", 0.161, 0.82, 0.6481], ["Zr", 0.5511, 0.1778, 0.8723], ["O", 0.657, 0.7971, 0.6516], ["Si", 0.028, 0.9373, 0.89], ["O", 0.084, 0.1671, 0.6922], ["Si", 0.5374, 0.825, 0.781], ["O", 0.4479, 0.6725, 0.699], ["O", 0.5846, 0.0996, 0.8327], ["Si", 0.794, 0.8322, 0.7938], ["N", 0.8813, 0.295, 0.6938], ["O", 0.4637, 0.6564, 0.7747], ["O", 0.7804, 0.1682, 0.7906], ["Si", 0.6672, 0.6586, 0.6647], ["N", 0.545, 0.1616, 0.7753], ["Zr", 0.3602, 0.3868, 0.8695], ["O", 0.6676, 0.3368, 0.9613], ["O", 0.5124, 0.5293, 0.6534], ["Si", 0.1833, 0.1743, 0.7868], ["Si", 0.0097, 0.2556, 0.7068], ["O", 0.0325, 0.0273, 0.6462], ["O", 0.7296, 0.887, 0.963], ["Zr", 0.7595, 0.6644, 0.74], ["Zr", 0.4362, 0.8723, 0.8409], ["O", 0.306, 0.1534, 0.6539], ["O", 0.7348, 0.3529, 0.8175], ["N", 0.0884, 0.6362, 0.693], ["N", 0.0327, 0.4431, 0.9109], ["N", 0.1351, 0.0748, 0.755], ["Zr", 0.0068, 0.2251, 0.8865], ["N", 0.6345, 0.05, 0.6925], ["O", 0.7153, 0.5078, 0.9161], ["N", 0.0575, 0.0129, 0.9577], ["O", 0.8894, 0.1486, 0.842], ["N", 0.3954, 0.9812, 0.875], ["Zr", 0.457, 0.1012, 0.6813], ["Zr", 0.7067, 0.132, 0.7343], ["O", 0.6387, 0.2331, 0.911], ["O", 0.3377, 0.3085, 0.7785], ["O", 0.12, 0.7969, 0.9585], ["O", 0.5741, 0.2217, 0.7169], ["Zr", 0.1648, 0.7203, 0.7949], ["Si", 0.4499, 0.9857, 0.7685], ["O", 0.1719, 0.3914, 0.8618], ["O", 0.722, 0.6609, 0.7892], ["N", 0.2037, 0.2639, 0.9108]]}, "definitions": "The barrier for holes is the channel's valence edge less the insulator's, and that for electrons is the insulator's conduction edge less the channel's. By our own rule, the glass's valence edge passes over one filled level for every 20 anions, which in oxides usually puts it 0.2 to 0.7 eV under the highest, and with nitrogen can put it further. Its conduction edge passes over up to as many empty levels that are spread over fewer than ten atoms.", "run_times": ["r²SCAN and HSE06 on the channel's crystal (4 atoms): 11 s on 16 vCPUs (Intel Xeon).", "melt, quench and vibrations of the glass with PET-MAD, 6 runs (115 atoms): 1,240 to 1,887 s each on 4 vCPUs (Intel Xeon).", "r²SCAN relaxation of the glass in the DFT code, 6 runs (115 atoms): 171 to 528 s each on 16 vCPUs (AMD EPYC, Intel Xeon).", "levels of the glass in the DFT code, once with HSE06 and twice with dielectric-dependent PBE0, 6 runs (115 atoms): 303 to 547 s each on 16 vCPUs (Intel Xeon).", "melt and quench of the insulator on the channel with PET-MAD, 10 runs (291 atoms): 692 to 2,267 s each on 16 vCPUs (AMD EPYC, Intel Xeon).", "r²SCAN relaxation of the stack in the DFT code, 10 runs (381 atoms): 394 to 771 s each on 16 vCPUs (AMD EPYC, Intel Xeon)."]}